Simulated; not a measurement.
{"formula": "Y3Pd2PtSn3", "space_group": "P-62m", "property": "plasma frequency and Fermi velocity", "method": {"name": "r²SCAN", "program": "The DFT code and BoltzTraP2 26.3.1", "known_error": "In our tests on 28 metals, its plasma frequencies missed the measured ones by 13% in the median and were mostly too high, most of all in the magnets Fe and FeSn, at 1.7 and 2.6 times the measured."}, "notes": ["BoltzTraP2 interpolated the bands from 108 irreducible k-points. The sums over the Fermi surface are at 300 K, without spin–orbit coupling. The plasma frequency is Drude's, unscreened. All electrons are taken to have one mean free path λ, which isn't calculated. Correlations that make electrons heavier are left out."], "values": {"plasma_frequency_eV": 2.77, "rms_fermi_velocity_1e5_m_per_s": 4.42, "resistivity_times_mean_free_path_1e-16_ohm_m2": 29.3, "lowest_plasma_frequency_eV": 2.22, "highest_plasma_frequency_eV": 3.64, "resistivity_times_mean_free_path_along_best_axis_1e-16_ohm_m2": 16.6, "resistivity_times_mean_free_path_along_worst_axis_1e-16_ohm_m2": 47.3}, "structure": {"cell": {"a": 7.504, "c": 4.008}, "sites": [["Y", "3f", 0.4033, 0, 0], ["Pd", "2d", "1/3", "2/3", 0.5], ["Pt", "1a", 0, 0, 0], ["Sn", "3g", 0.7411, 0, 0.5]], "relaxed_in": "r²SCAN", "starting_structure": "a calculated one from the Open Quantum Materials Database"}, "ground_state": {"method": "r²SCAN", "program": "dft", "energy_above_hull_meV_per_atom": 13, "magnetic_order": "none"}, "notes_on_the_results": {"notes": ["The plasma frequency is 2.22 eV in the ab plane and 3.64 along c, with a root mean square of 2.77. On their own k-mesh, these sums have 0.33 states per eV and atom at the Fermi level.", "The resistivity times λ is 47.3 × 10⁻¹⁶ Ω m² in the ab plane and 16.6 along c, with a harmonic mean of 29.3."]}, "run_times": {"this_property": ["r²SCAN single point with band energies, 2 runs (9 atoms, 270 k-points): 20 s (bands at 49 k-points) and 30 s (bands at 108 k-points) on 4 vCPUs (AMD EPYC).", "r²SCAN single point with band energies (9 atoms, 270 k-points, bands at 320 k-points): 32 s on 16 vCPUs (AMD EPYC).", "BoltzTraP2, band interpolation and Boltzmann transport, 2 runs (9 atoms, 5 bands): 5 s (49 irreducible k-points) and 5 s (108 irreducible k-points) on 4 vCPUs (AMD EPYC).", "Together these used 13 vCPU-minutes."]}}